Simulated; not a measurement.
{"formula": "BaCoTe2O8", "space_group": "C2/m", "property": "orbital make-up of the electronic states", "method": {"name": "r²SCAN+U (U = 2.3 eV on Co), with Löwdin's projections of the states", "program": "our DFT code", "known_error": "In our tests on eleven compounds of Cr to Ni, VASP's U, which acts on other orbitals than our DFT code's, gave the d states 1 to 9 points more of the valence edge, in one made the lowest empty state another band's, and moved the d states' centre up by up to 0.4 eV and the anion's p down by up to 0.6 in the five where those were compared, while another choice of orbitals often changes a share by 10 to 60% of itself."}, "notes": ["Our DFT code projects the states on free atoms' orbitals, made orthogonal by Löwdin's method, and our own script averages over energy, so counts and shares are approximate.", "A shell's centre is the mean energy of the middle 80% of its filled states, over all its element's atoms, and its marks are the means around their 10% and 90% points. Its count includes its share of the bonds, so a formally empty shell has one too.", "What a shell has below the lowest energy that is counted, as in the 2s bands of N, O and F, is left out, so its count can be short.", "Energies are from the valence-band top, and states are counted down to −12 eV, or −17 for Ba 5p and Te 5s. A shell may have gaps between its marks, so its centre is a mean and needn't be a level. Weight in a distant band can pull a mark far out, and the centre too.", "The U lowers the filled states of the shell that it acts on and raises the empty ones, so these figures depend on its size.", "The shares of the highest filled and the lowest empty state are means over any states that are degenerate with them. Those within 0.3 eV can differ, since a flatter band nearby can outweigh that state.", "The empty d shell of Ba is projected on for the shares, and not for the counts.", "The d shell of Ba is wide enough to take in part of the neighbours' states, so its weight in the filled states can be too high.", "These states are calculated without spin–orbit coupling, which would split Ba 5p and Te 5p.", "The remaining notes are on the crystal's structure and ground state.", "In our tests on oxides, the gap in r²SCAN with a U missed measured ones by 0.5 eV on average, and was about as often too wide as too narrow.", "r²SCAN+U can choose the wrong magnetic order, or give one to a crystal that really has none."], "caution": "Some of these results are doubtful; see the notes after them.", "values": {"filled_shells": {"Ba 5p": {"electrons_per_atom": 5.9, "centre_eV": -11.08, "lower_mark_eV": -11.2, "upper_mark_eV": -10.2}, "Co 3d": {"electrons_per_atom": 7.1, "centre_eV": -2.18, "lower_mark_eV": -5.0, "upper_mark_eV": -0.1}, "Te 5s": {"electrons_per_atom": 0.7, "centre_eV": -9.27, "lower_mark_eV": -9.7, "upper_mark_eV": -7.8}, "Te 5p": {"electrons_per_atom": 1.4, "centre_eV": -5.16, "lower_mark_eV": -6.0, "upper_mark_eV": -3.1}, "O 2p": {"electrons_per_atom": 5.0, "centre_eV": -2.91, "lower_mark_eV": -6.1, "upper_mark_eV": -1.4}}, "shares_within_0.3_eV_of_the_valence_band_top_percent": {"Co 3d": 79, "O 2p": 19, "Te 5p": 1, "Te 5s": 1, "the rest": 1}, "shares_within_0.3_eV_of_the_conduction_band_bottom_percent": {"O 2p": 37, "Te 5s": 22, "Co 3d": 1, "the rest": 40}, "shares_of_the_highest_filled_state_percent": {"Co 3d": 80, "O 2p": 17, "Te 5p": 1, "the rest": 2}, "shares_of_the_lowest_empty_state_percent": {"O 2p": 33, "Te 5s": 20, "Co 3d": 1, "the rest": 46}}, "structure": {"cell": {"a": 8.49, "b": 5.839, "c": 7.936, "beta": 95.4}, "sites": [["Ba", "2a", 0, 0, 0], ["Co", "2c", 0, 0, 0.5], ["Te", "4i", 0.3774, 0, 0.7032], ["O", "4i", 0.236, 0, 0.5169], ["O", "4i", 0.3061, 0, 0.9127], ["O", "8j", -0.0013, 0.2431, 0.2989]], "relaxed_in": "r²SCAN+U (U = 2.3 eV on Co)", "starting_structure": "a calculated one from the Alexandria database"}, "ground_state": {"method": "r²SCAN+U", "program": "our DFT code", "energy_above_hull_meV_per_atom": 159, "magnetic_order": "antiferromagnetic"}, "notes_on_the_results": {"notes": ["The highest energy at which Ba 5p holds most of the states is −10.90 eV, and the next band begins 1.25 eV above that.", "The rest of the states lies in shells that aren't named, such as most elements' outer s, or in no orbital, as between the atoms. At the conduction-band bottom it is so large that the named shells are a poor description. Most metals' empty p shells aren't projected on, so their neighbours' counts and shares take in part of that weight.", "The remaining notes are on the crystal's structure and ground state.", "The electrons with a U may settle in several states, and this is the lowest that a search found in this cell."]}, "run_times": {"this_property": ["Our DFT code, r²SCAN+U single point with density of states, 2 runs (24 atoms, 60 k-points, 539-point k-mesh for the density of states, spin-polarised): 1.7 to 1.9 min each on 16 vCPUs (AMD EPYC).", "Of these, the runs added for the analysis of the shells (methods run: r²SCAN+U) used 28 vCPU-minutes.", "Of these, the runs added for the analysis of the band edges (methods run: r²SCAN+U) used 31 vCPU-minutes.", "A calculation may also rest on runs that weren't added for it."]}}